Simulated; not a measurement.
{"formula": "CuSbSe2", "space_group": "Pnma", "property": "point defect", "of": {"defect": "Sn on Sb's site"}, "method": {"name": "HSE06 supercell at one k-point, with the atoms held where r²SCAN+rVV10 left them after a search in PBEsol, and corrected for its size", "program": "VASP 6.6.1, with our DFT code for the band gap and the permittivities, and pydefect 0.10.1 for the correction", "known_error": "Twenty donors' levels were 0.13 eV from measured ones on average, but the eight deeper than 0.1 eV were 0.3 off and the worst 1.2."}, "notes": ["Charges from +1 to −1 were calculated, in a supercell of 64 atoms whose images lie 10.2 Å apart. There, at one mean-value k-point, away from Γ, VASP relaxed eight defect structures with PBEsol, and then, with r²SCAN+rVV10, the best at each charge that the defect held. A relaxation stops, often at its first step in the second functional, once it is predicted to gain under 4 meV more in the first or 8 meV in the second, and that gain is counted. One that runs out of steps may have up to 50 meV left. The size correction (after Kumagai and Oba) uses a static permittivity of 16 to 55 by axis.", "Only the nearest neighbours are listed, so longer bonds may be left out.", "The remaining notes are on the crystal's structure and ground state.", "r²SCAN+rVV10 puts Cu's and Ag's filled d levels too high, so such a compound's gap is typically 0.6 to 1.1 eV too narrow, and can close."], "caution": "Some of these results are doubtful; see the notes after them.", "structure": {"cell": {"a": 6.347, "b": 3.969, "c": 14.923}, "sites": [["Cu", "4c", 0.2462, 0.25, 0.1716], ["Sb", "4c", 0.2749, 0.25, 0.9404], ["Se", "4c", 0.1213, 0.25, 0.3236], ["Se", "4c", 0.3756, 0.25, 0.5972]], "relaxed_in": "r²SCAN+rVV10", "starting_structure": "a calculated one from the Materials Project"}, "values": {"host_band_gap_eV": 1.21, "stable_charges": [0, -1], "transition_levels": [{"charges": "0/-1", "above_valence_band_eV": null, "below_conduction_band_eV": null}]}, "ground_state": {"method": "r²SCAN+rVV10", "program": "our DFT code", "energy_above_hull_meV_per_atom": 0, "magnetic_order": "none"}, "notes_on_the_results": {"notes": ["VASP then ran HSE06 on three of the defect's structures and on the perfect cell, with the atoms held. Those are the states that were stable in r²SCAN or might become so, and the hybrid hasn't tested any other charge. The valence-band top is the perfect cell's highest level, moved by r²SCAN's step from its k-point to the true top, and the gap of 1.2 eV is HSE06's by our DFT code. These values leave out spin–orbit coupling, which narrows the ground state's gap by 0.04 eV.", "A carrier is widely spread in the hybrid. In so small a cell its exchange with itself and the size correction then make its level too deep, so that isn't settled. In our tests such acceptors came out 0.15 to 0.35 eV deeper than measured.", "A charge of +1 isn't counted, since its last carriers are probably the band's own, which only so small a cell holds near the defect.", "As the Fermi level rises through the gap, the defect's charge seems to go from +1 to 0, then −1. (+1/0) isn't settled, and came out 0.03 eV above the valence-band top and 1.18 eV below the conduction-band bottom. (0/−1) isn't settled, and came out 0.15 eV above the valence-band top and 1.06 eV below the conduction-band bottom.", "Counting from the valence-band top, the study from r²SCAN+rVV10's energies, in the same gap, has (0/−1) at 0.02 eV.", "At a charge of −1, it has 5 Se at 2.69 to 3.20 Å, where Sb had 5 Se at 2.60 to 3.21 Å. At a charge of 0, with one unpaired electron and 40% of the atoms' spin on four Se, one Sn and two Cu, it has 5 Se at 2.67 to 3.17 Å, where Sb had 5 Se at 2.60 to 3.21 Å. At a charge of +1, it has 5 Se at 2.65 to 3.15 Å, where Sb had 5 Se at 2.60 to 3.21 Å.", "At a charge of +1 and 0 a carrier has a wide orbital, which in so small a cell gains up to 0.09 eV too much by exchange with itself, so it may be bound that much less."]}, "run_times": {"this_property": ["Our DFT code, r²SCAN single point, 2 runs (16 atoms): 11 s (24 k-points) and 31 s (112 k-points) on 4 vCPUs (AMD EPYC).", "Our DFT code, r²SCAN single point with band energies, 3 runs (16 atoms, 72 k-points): from 9 s (bands at 32 k-points) to 17 s (bands at 95 k-points) on 16 vCPUs (AMD EPYC), summing to 36 s.", "Our DFT code, r²SCAN single point with band energies, 2 runs (16 atoms): 22 s (72 k-points, bands at 6 k-points) and 24 s (64 k-points, bands at 4 k-points) on 4 vCPUs (AMD EPYC).", "Our DFT code, HSE06 single point with band energies (16 atoms, 64 k-points, bands at 3 k-points): 3.3 min on 32 vCPUs (AMD EPYC).", "Our DFT code, HSE06 single point (16 atoms, 64 k-points): 2.2 min on 32 vCPUs (AMD EPYC).", "Our DFT code, r²SCAN DFPT Γ-point phonons, permittivity and Born charges with their ground state (16 atoms, 72 k-points, 200-point k-mesh for the density and further k-points of its own for the field's response): 6.0 min on 16 vCPUs (AMD EPYC).", "pydefect, finite-size charge corrections, 10 runs: 2 to 3 s each on 4 vCPUs (AMD EPYC), summing to 27 s.", "Its runs, timed or not, include those on the perfect crystal, and the semilocal search for the defect's structures."]}}